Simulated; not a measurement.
{"formula": "Y2CoAu", "space_group": "Amm2", "property": "magnetic ground state among collinear orders", "method": {"name": "r²SCAN", "program": "dft", "known_error": "On metals of V to Ni other than oxides and halides in our tests, it told rightly whether a magnet has a net moment or is an antiferromagnet in 82 of 96, made strong magnets' net moments 14% too large on average, and gave moments to 13 of 22 that have no magnetic order. Its competing phases and elements may have used any of our builds. Put on one zero, their energies agreed within 0.13 meV per atom in nine of ten, but about one magnetic run in fifty ended in another state."}, "notes": ["The moments are spins alone, and a site's is that within a sphere whose radius is about 0.4 of its atom's shortest bond.", "A label such as Y1 counts that element's sites, in the structure's order.", "The values with spin–orbit coupling rest on a further run, with no atom moved and the spins started along c. All the others leave it out.", "r²SCAN puts the magnetic metals Cr, Fe and Co too low in energy beside many of their compounds, so one that has been made can seem unstable, most of all where that element is among its competing phases.", "Plain r²SCAN's moments in the antiferromagnetic metals that we tested were about right where the measured ones are large, but 1 to 2 μB too high where those are about 2 μB or less. Plain r²SCAN also gives moments, small or large, to many metals that have no magnetic order."], "caution": "Some of these results are doubtful; see the notes after them.", "values": {"magnetic_order": "antiferromagnetic", "kind_of_order_is_decided_in_this_method": true, "net_moment_μB_per_formula_unit": 0.0, "site_moments_μB": {"Y1": [0.05, -0.05], "Y2": [0.2, -0.2], "Co": [1.48, -1.48]}, "with_spin_orbit": {"sizes_of_spin_moments_μB": {"Y": {"from": 0.04, "to": 0.19}, "Co": 1.48}}, "without_it_on_the_same_k_points": {"sizes_of_spin_moments_μB": {"Y": {"from": 0.05, "to": 0.2}, "Co": 1.48}}, "list_of_orders": [{"order": "the ground state's order (spins opposed in none of the Co–Co pairs at 3.80 Å, none at 4.54 Å and all at 5.54 Å)", "energy_meV_per_magnetic_atom": -12.5}, {"order": "parallel spins", "energy_meV_per_magnetic_atom": 0}, {"order": "spins opposed in none of the Co–Co pairs at 3.80 Å, all at 4.54 Å and none at 5.54 Å", "energy_meV_per_magnetic_atom": 13.7}, {"order": "spins opposed in none of the Co–Co pairs at 3.80 Å, all at 4.54 Å and all at 5.54 Å", "energy_meV_per_magnetic_atom": 27}, {"order": "spins opposed in all of the Co–Co pairs at 3.80 Å, none at 4.54 Å and half at 5.54 Å", "energy_meV_per_magnetic_atom": 63}]}, "structure": {"cell": {"a": 4.512, "b": 3.792, "c": 10.465}, "sites": [["Y", "2a", 0, 0, 0], ["Y", "2b", 0.5, 0, 0.2829], ["Co", "2a", 0, 0, 0.7189], ["Au", "2b", 0.5, 0, 0.5667]], "relaxed_in": "r²SCAN", "starting_structure": "a calculated one from the Open Quantum Materials Database"}, "ground_state": {"method": "r²SCAN", "program": "dft", "energy_above_hull_meV_per_atom": 106}, "notes_on_the_results": {"notes": ["By their coarse meshes of k-points, the list's energies can be several meV off.", "Spins are parallel out to 4.51 Å, and opposed in all of the Co–Co pairs at 5.57 Å and in none at 5.89 Å. The spins form alternating (001) layers, 5.2 Å apart.", "This is the lowest state found from 11 collinear starts. The list's distances and energies, per Co, are from rougher runs with fewer k-points, on the structure relaxed from parallel spins. With the two compared states relaxed and with the full k-points, this state lies 13.7 meV per Co below parallel spins. The list leaves out further states, from +103 up."]}}